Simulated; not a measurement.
{"formula": "Y2Te4SO14", "space_group": "P-1", "property": "refractive index and optical absorption", "method": {"name": "r²SCAN by independent particles, moved to HSE06's gap, without excitons, local fields, phonons or spin–orbit coupling", "program": "dft", "known_error": "In our tests on 54 crystals with direct gaps over 1.2 eV, it missed the refractive index measured below the gap by 3% on average, while Abbe numbers were about a quarter too high, and absorption near the edge was often only half the measured."}, "notes": ["Local fields, which are strong in a molecule or a molecular ion, would lower the index most along its bonds, and can halve the birefringence. If p, d or f levels of Te form a band edge, spin–orbit coupling mixes them, which can brighten a weak or forbidden transition, though not one that parity forbids, and can shrink the spread between polarisations.", "Coordinates of k are in the reciprocal axes of the conventional cell.", "The remaining notes are on the crystal's structure and ground state.", "The gap in r²SCAN is typically 20 to 30% too narrow, by our tests."], "caution": "Some of these results are doubtful; see the notes after them.", "structure": {"cell": {"a": 6.834, "b": 9.37, "c": 9.928, "alpha": 90.16, "beta": 72.75, "gamma": 88.7}, "sites": [["Y", "2i", 0.1302, 0.1963, 0.4204], ["Y", "2i", 0.2535, 0.9787, 0.7196], ["Te", "2i", 0.1251, 0.2525, 0.0432], ["Te", "2i", 0.265, 0.897, 0.2145], ["Te", "2i", 0.4274, 0.6364, 0.8576], ["Te", "2i", 0.4435, 0.6958, 0.4586], ["S", "2i", 0.0195, 0.4534, 0.7155], ["O", "2i", 0.0224, 0.9242, 0.3673], ["O", "2i", 0.0256, 0.3797, 0.5827], ["O", "2i", 0.084, 0.4041, 0.2814], ["O", "2i", 0.0842, 0.1225, 0.1941], ["O", "2i", 0.0936, 0.6276, 0.1603], ["O", "2i", 0.1786, 0.114, 0.9047], ["O", "2i", 0.2216, 0.8098, 0.563], ["O", "2i", 0.2262, 0.7815, 0.8811], ["O", "2i", 0.233, 0.4756, 0.7182], ["O", "2i", 0.359, 0.1643, 0.562], ["O", "2i", 0.3942, 0.7342, 0.2794], ["O", "2i", 0.4049, 0.0278, 0.2927], ["O", "2i", 0.4224, 0.2544, 0.0443], ["O", "2i", 0.4382, 0.3177, 0.329]], "relaxed_in": "r²SCAN", "starting_structure": "a calculated one from the Open Quantum Materials Database"}, "values": {"refractive_index_at_long_wavelengths": 1.96, "electronic_permittivity": 3.84, "refractive_index_at_589_nm": 2.0, "refractive_index_at_589_nm_by_polarisation": {"at 18° from b": 1.94, "at 41° from c": 2.01, "at 19° from a": 2.06}, "birefringence_at_long_wavelengths": 0.106, "birefringence_at_589_nm": 0.118, "abbe_number": 31, "onset_of_direct_absorption_at_1_per_μm_eV": 5.0, "onset_above_band_gap_eV": 0.08, "onset_of_direct_absorption_at_10_per_μm_eV": 5.24, "direct_absorption_at_589_nm_per_μm": 0, "efficiency_of_an_ideal_solar_cell_0.5_μm_thick_by_direct_absorption_percent": 0.0}, "ground_state": {"method": "r²SCAN", "program": "dft", "energy_above_hull_meV_per_atom": 0, "magnetic_order": "none"}, "notes_on_the_results": {"notes": ["Every transition is moved up by 0.91 eV, which makes the least direct gap 4.93 eV, as in HSE06. That is also its band gap, to within 0.02 eV.", "The transition across r²SCAN's least direct gap, at a point near k = (−0.41, 0.24, 0.32), is weak: its Kane energy 2|p|²/m is 0.07 eV, as a mean over polarisations. The first transition at that point whose mean Kane energy is 1 eV or more lies 0.41 eV higher.", "Some polarisation reaches 1 per μm at 4.96 eV, and at 5.16 eV all of them do, a spread of 0.20 eV. The first polarisation lies at 28° from c and the last at 32° from b, 89° apart.", "Up to 12 eV, the mean ε₂, smoothed by 0.1 eV, has peaks of 4.4 at 7.0 eV and 4.3 at 9.4 eV.", "Spin–orbit coupling, which is left out, narrows the least direct gap by 0.06 eV, and may move the onsets by as much.", "The onsets share the error of HSE06's gap. In our tests on crystals other than halides to which it gave 4 to 6 eV, HSE06 missed 14 measured band gaps by 0.4 eV on average, nearly always too narrow, and 28 edges of absorption by as much, either way."]}, "run_times": {"this_property": ["HSE06 single point with band energies (42 atoms, 12 k-points, bands at 10 k-points): 48 s on 32 vCPUs (AMD EPYC).", "r²SCAN single point with independent-particle optics (42 atoms, 32 k-points, 324 bands, k·p interpolation between the k-points): 82 s on 16 vCPUs (AMD EPYC).", "r²SCAN single point with independent-particle optics (42 atoms, 32 k-points, 1 k-point for the optics, 93 empty bands): 36 s on 16 vCPUs (AMD EPYC).", "Together these used 57 vCPU-minutes."]}}